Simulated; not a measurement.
{"formula": "TlCaBrCl2", "space_group": "Cmcm", "property": "Bader charges", "method": {"name": "r²SCAN+rVV10, with Bader's analysis of the density", "program": "our DFT code", "known_error": "In our tests on over 100 crystals, our DFT code's and VASP's mean charges of an element differed by 0.01 e in the median, and by about 0.3 e at most, in perchlorates, where our DFT code's match a calculation with all the electrons."}, "notes": ["A Bader charge is not an oxidation state: in a salt it's usually smaller, and in an alloy it also counts how the atoms share the space.", "Our own script averages the atoms' charges, and gives any maximum of the density on a bond between two like atoms of a non-metal or metalloid to those atoms.", "The values leave out spin–orbit coupling.", "The remaining notes are on the crystal's structure and ground state.", "Without spin–orbit coupling, the gap in r²SCAN+rVV10 of a halide of Tl or Pb is typically about 10% too narrow.", "With spin–orbit coupling a gap in r²SCAN+rVV10 is usually too narrow, so it needn't be nearer the real one than the gap without."], "structure": {"cell": {"a": 4.049, "b": 13.002, "c": 10.94}, "sites": [["Tl", "4c", 0, 0.243, 0.25], ["Ca", "4a", 0, 0, 0], ["Br", "4c", 0, 0.9373, 0.25], ["Cl", "8f", 0, 0.3635, 0.5431]], "relaxed_in": "r²SCAN+rVV10", "starting_structure": "a calculated one, made by putting other elements into a structure from the Materials Project or the Crystallography Open Database and relaxing it with the learned potential PET-OMat"}, "values": {"mean_charges_e": {"Tl": 0.74, "Ca": 1.58, "Br": -0.73, "Cl": -0.79}, "mean_basin_volumes_Å3": {"Tl": 30.3, "Ca": 13.2, "Br": 36.9, "Cl": 31.8}}, "ground_state": {"method": "r²SCAN+rVV10", "program": "our DFT code", "energy_above_hull_meV_per_atom": 21, "magnetic_order": "none"}, "run_times": {"this_property": ["Our DFT code, r²SCAN+rVV10 single point with Bader charges (10 atoms, 162 k-points): 41 s on 4 vCPUs (Intel Xeon)."]}}